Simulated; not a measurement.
{"title": "HF turning OH into H₂O, on bare anatase TiO₂(101) (after 1 HF)", "sort": "an anion's removal by an acid", "process": "chemical etching, by neutral molecules or atoms in a vacuum, with no ions, light or solvent", "equation": "*Ti + *OH + HF(g) → *Ti–F + H₂O(g)", "notation": "A star marks an atom that is bound to the rest of the solid, a dot a dangling bond, and (g) one molecule or atom in the gas. A cation is written with every halogen that touches it, shared ones included, and without its other anions, so that isn't its valence.", "surface": "bare anatase TiO₂(101). The surface had already been through *Ti + *O + HF(g) → *Ti–F + *O–H. Each earlier step gave the lowest such product that a search found, whatever its barrier.", "molecules": ["HF, hydrogen fluoride"], "series": [{"series": "A molecule parts over two of the surface's atoms (the etchant: HF; the proton's relay: none; the earlier steps: 1 × HF on one anion; the atoms to which its halves are drawn: a cation and OH)", "what_changes": "the surface and its site", "here": "bare anatase TiO₂(101); Ti and OH"}, {"series": "A molecule parts over two of the surface's atoms (the etchant: HX; the proton's relay: none; the surface: bare anatase TiO₂(101); the earlier steps: 1 × HX on one O; the atoms to which its halves are drawn: Ti and OH)", "what_changes": "the halogen X", "here": "F"}], "method": {"slab": "The slab was cut from the bulk crystal, with 4 corrugated layers, of which the lowest is held. Its back is bare and relaxed. For this record DFT relaxed all but the 36 held atoms of the slab's 146 (Ti₄₈HO₉₆F), in a periodic cell of 11.33 by 10.25 Å at 90° (1.16 nm²) that is 27.5 Å high.", "dft": "Plane-wave PAW DFT, with a cutoff of 570 eV (around which the plane waves fade out), the Γ point alone, Gaussian smearing of 0.01 eV and a dipole correction. Each gas is one molecule in a box, at the same cutoff. Structures were converged on r²SCAN+rVV10's own forces, to 0.03 eV/Å unless a doubt says otherwise, by our optimiser, in which a learned potential only chooses the next point. Each energy is then a single point with a search for lower electronic states, magnetic ones included. The values in HSE06-D3(BJ), rev-vdW-DF2, RPBE and ωB97M-V are such single points on r²SCAN+rVV10's structures, and not those methods' own minima or saddles. RPBE has no dispersion term, so can put a state that dispersion binds, as it does a large adsorbed molecule, far too high.", "search": "Paths were searched with the potential PET-MAD (PET-MAD-S 1.6, learned from r²SCAN without spin), with D3(BJ) added. From 2 choices of reacting atoms it relaxed 99 poses with the bonds half made, tried to climb from 5 of them to saddles, and drove the bonds from 10 other starts, and found 10 paths, repeats included. 5 of the lowest paths were then tried in DFT. The record gives one that runs downhill from the gas if there is one, and otherwise the lowest, preferring those without side reactions. Each saddle has a negative curvature in DFT, and was followed down on both sides. A lower path, or another reaction altogether, may exist. Any barrier between the gas and the path's start wasn't searched for in DFT. Beside those counts, a second search from 25 new starts, with another learned potential, offered DFT two further paths. The lowest product was also sought by a second search, from new starts.", "zero_point_terms": "They are harmonic, from the vibrations of 14 atoms at and around the reacting bonds, with all the others held.", "warnings": "The optimiser's points go through the program's interface for dynamics, which can warn of a trajectory's energy whenever the search jumps to an unrelated structure. A real change of electronic state at a given structure shows against its single point, and is then listed as a doubt."}, "known_errors": ["This sort of step hasn't been checked against measurements. Where 17 saddles from the same search were set against experiments, mostly for small molecules on silicon and metals, r²SCAN+rVV10's energy from the gas was off by 0.38 eV on average (70% of their mean size), and too low in 16.", "In a random 44 steps with a whole barrier, a harder search from another seed moved that by a mean 0.04 eV (3%), and lowered no highest saddle by over 0.05 eV, but in two it found only a barrier 0.3 or 0.5 eV (5 or 48%) higher. Of eight with a partial or stray path, it lowered one by 1.05 eV (75% of those barriers' mean). Of 11 with no barrier, it gave a saddle in one. ", "Energies are electronic ones, extrapolated to no smearing, with no zero-point, thermal or entropy terms and no spin–orbit coupling. They hold for this slab and coverage, and the slab's size wasn't varied for this case.", "A surface that earlier steps prepared may not be in its lowest form. "], "doubts": ["Some of these results are doubtful; see the notes after them."], "reacting_bonds": {"mechanism_searched": "The molecule's F goes to Ti. Its H goes to OH, which leaves as H₂O.", "site_and_mechanism": "over two bonded atoms", "bonds_to_form": ["Ti133–F147", "O139–H148"], "bonds_to_break": ["F147–H148"], "bonds_free_to_break_or_stay": ["O139–Ti115", "O139–Ti133"]}, "outcome": "One saddle was found on the path. The step's largest rise is from the path's end to the products apart. Once what leaves is taken away, F147 moves by 1.9 Å and bonds to Ti115. No path with both motions was calculated, and one may rise higher.", "values": [{"quantity": "barrier", "definition": "The energy of the saddle less that of the adsorbed complex. The path itself starts 0.37 eV above the latter, and no barrier between those two was calculated.", "eV": {"r²SCAN+rVV10": 0.38, "HSE06-D3(BJ)": 0.37, "rev-vdW-DF2": 0.35, "RPBE": 0.29, "ωB97M-V": 0.42}, "agreement": "The slab's 4 methods with dispersion span 0.07 eV, or 18% of r²SCAN+rVV10's value.", "zero_point_term_to_add_eV": {"r²SCAN+rVV10": -0.03}}, {"quantity": "saddle's energy from the gas", "definition": "The energy of the saddle less that of the reactants apart. It's negative where the saddle lies below the gas's level.", "eV": {"r²SCAN+rVV10": -0.46, "HSE06-D3(BJ)": -0.34, "rev-vdW-DF2": -0.33, "RPBE": 0.07, "ωB97M-V": -0.32}, "agreement": "The slab's 4 methods with dispersion agree on the sign, and span 0.14 eV, or 30% of r²SCAN+rVV10's value. RPBE, without dispersion, has the opposite sign to r²SCAN+rVV10.", "zero_point_term_to_add_eV": {"r²SCAN+rVV10": 0.06}}, {"quantity": "reverse barrier", "definition": "The energy of the saddle less that of the path's end.", "eV": {"r²SCAN+rVV10": 0.55, "HSE06-D3(BJ)": 0.63, "rev-vdW-DF2": 0.53, "RPBE": 0.53, "ωB97M-V": 0.59}, "agreement": "The slab's 4 methods with dispersion span 0.10 eV, or 18% of r²SCAN+rVV10's value.", "zero_point_term_to_add_eV": {"r²SCAN+rVV10": -0.09}}, {"quantity": "largest rise", "definition": "Each method's own largest rise from one state to a later one, between the reactants and the products, among the states that it calculated. In r²SCAN+rVV10 it's from the path's end to the products apart. In r²SCAN+rVV10 its surface after the step lies 0.18 eV above the lowest product found, so a better way to the gas may need up to that much less.", "eV": {"r²SCAN+rVV10": 0.87, "HSE06-D3(BJ)": 0.9, "rev-vdW-DF2": 0.73, "RPBE": 0.29, "ωB97M-V": 0.82}, "agreement": "The slab's 4 methods with dispersion span 0.17 eV, or 20% of r²SCAN+rVV10's value.", "zero_point_term_to_add_eV": {"r²SCAN+rVV10": -0.13}}, {"quantity": "adsorption energy", "definition": "The energy of the adsorbed complex less that of the reactants apart. It's negative where the gas binds, before it reacts. Only places near the reacting sites were searched.", "eV": {"HSE06-D3(BJ)": -0.71, "rev-vdW-DF2": -0.68, "RPBE": -0.22, "ωB97M-V": -0.75}, "zero_point_term_to_add_eV": {"r²SCAN+rVV10": 0.08}}, {"quantity": "reaction energy", "definition": "The energy of the products apart less that of the reactants apart. It's negative where the step releases energy. The surface after was relaxed from this path's end, and may not be in its lowest form.", "eV": {"r²SCAN+rVV10": -0.14, "HSE06-D3(BJ)": -0.07, "rev-vdW-DF2": -0.13, "RPBE": -0.28, "ωB97M-V": -0.1}, "agreement": "The slab's 4 methods with dispersion agree on the sign, and span 0.07 eV, or 50% of r²SCAN+rVV10's value. RPBE, without dispersion, has the same sign as r²SCAN+rVV10.", "zero_point_term_to_add_eV": {"r²SCAN+rVV10": 0.01}}, {"quantity": "reaction energy to the lowest product found", "definition": "The same equation's energy, to the lowest product of a separate search over sites and conformers, which a learned potential proposed and DFT relaxed. No path to that product was calculated. This case's series take this value. Its route or site: over two bonded atoms. In it Ti115 is bonded to O103, O122, O121, O109, F147 and O129; Ti133 is bonded to F145, O123, O127, O128, F147 and O109; F147 is bonded to Ti115 and Ti133. The lowest product also has Ti133–F145 formed, and Ti138–F145 parted, which its energy includes.", "eV": {"r²SCAN+rVV10": -0.32, "HSE06-D3(BJ)": -0.28, "rev-vdW-DF2": -0.27, "RPBE": -0.35, "ωB97M-V": -0.27}, "agreement": "The slab's 4 methods with dispersion agree on the sign, and span 0.05 eV, or 16% of r²SCAN+rVV10's value. RPBE, without dispersion, has the same sign as r²SCAN+rVV10."}, {"quantity": "reaction energy before anything leaves", "definition": "The energy of the path's end less that of the reactants apart.", "eV": {"r²SCAN+rVV10": -1.01, "HSE06-D3(BJ)": -0.97, "rev-vdW-DF2": -0.86, "RPBE": -0.46, "ωB97M-V": -0.92}, "agreement": "The slab's 4 methods with dispersion agree on the sign, and span 0.15 eV, or 15% of r²SCAN+rVV10's value. RPBE, without dispersion, has the same sign as r²SCAN+rVV10.", "zero_point_term_to_add_eV": {"r²SCAN+rVV10": 0.14}}, {"quantity": "desorption energy of what leaves", "definition": "The energy of the products apart less that of the path's end. It includes the surface's relaxation afterwards, and no barrier to it was searched for. In r²SCAN+rVV10 its surface after the step lies 0.18 eV above the lowest product found, so a better way to the gas may need up to that much less.", "eV": {"r²SCAN+rVV10": 0.87, "HSE06-D3(BJ)": 0.9, "rev-vdW-DF2": 0.73, "RPBE": 0.18, "ωB97M-V": 0.82}, "agreement": "The slab's 4 methods with dispersion agree on the sign, and span 0.17 eV, or 20% of r²SCAN+rVV10's value. RPBE, without dispersion, has the same sign as r²SCAN+rVV10.", "zero_point_term_to_add_eV": {"r²SCAN+rVV10": -0.13}}], "rate_constants": {"about": "log₁₀ of rates in s⁻¹ over one saddle at one site, by harmonic transition-state theory. Each takes its method's energies, and r²SCAN+rVV10's quantum vibrations of the atoms that the zero-point terms cover, with those under 50 cm⁻¹ raised to that. The spread is that of the methods with dispersion. It isn't the whole error, since tunnelling, other paths, anharmonic motion and the other atoms' entropy are left out. None is given where a barrier is too low for the theory, or from a molecule that the method binds by under 3kT. They haven't been checked against measurements, and aren't rates of growth or etching.", "tables": [{"of": "From the gas over the saddle. It's for a free site and an ideal gas at 1 Torr, and holds while adsorbed molecules mostly desorb again. None is given where they would mostly fill the site. The products lie above this saddle, so the whole step can be far slower.", "rates": [{"celsius": 600, "log10_per_second": {"r²SCAN+rVV10": 4.9, "HSE06-D3(BJ)": 4.2, "rev-vdW-DF2": 4.1, "RPBE": 1.9, "ωB97M-V": 4.1}, "spread_in_decades": 0.8}]}, {"of": "From the adsorbed complex over the saddle. The molecule can desorb instead, so this doesn't rank gases by how readily they react. The products lie above this saddle, so the whole step can be far slower.", "rates": [{"celsius": 25, "log10_per_second": {"r²SCAN+rVV10": 6.8, "HSE06-D3(BJ)": 7.0, "rev-vdW-DF2": 7.3, "RPBE": 8.4, "ωB97M-V": 6.1}, "spread_in_decades": 1.2}, {"celsius": 250, "log10_per_second": {"r²SCAN+rVV10": 9.5, "HSE06-D3(BJ)": 9.6, "rev-vdW-DF2": 9.7, "RPBE": null, "ωB97M-V": 9.1}, "spread_in_decades": 0.6}, {"celsius": 600, "log10_per_second": {"r²SCAN+rVV10": 10.9, "HSE06-D3(BJ)": 11.0, "rev-vdW-DF2": 11.1, "RPBE": null, "ωB97M-V": 10.7}, "spread_in_decades": 0.4}]}, {"of": "Backwards from the path's end over the saddle. The molecule can desorb instead, so this doesn't rank gases by how readily they react.", "rates": [{"celsius": 25, "log10_per_second": {"r²SCAN+rVV10": 4.8, "HSE06-D3(BJ)": 3.5, "rev-vdW-DF2": 5.1, "RPBE": null, "ωB97M-V": 4.1}, "spread_in_decades": 1.6}, {"celsius": 250, "log10_per_second": {"r²SCAN+rVV10": 8.3, "HSE06-D3(BJ)": 7.5, "rev-vdW-DF2": 8.5, "RPBE": null, "ωB97M-V": 7.9}, "spread_in_decades": 1.0}, {"celsius": 600, "log10_per_second": {"r²SCAN+rVV10": 10.2, "HSE06-D3(BJ)": 9.7, "rev-vdW-DF2": 10.3, "RPBE": null, "ωB97M-V": 9.9}, "spread_in_decades": 0.6}]}]}, "notes": ["In the potential, 6 of the 10 paths that were found reached the product with no saddle."], "states": {"about": "All of these are r²SCAN+rVV10's, unless a key names another method. An atom's number is its place in the cell, and a bonded neighbour is any atom within about 1.3 times the sum of the covalent radii, which at a saddle can be a mere contact. Energies count from the surface before the step, with any arriving gas far away. An imaginary wavenumber is from DFT's curvature along a direction that the optimiser's model gave, so its size is a lower limit. Stiff vibrations are the harmonic ones above 1300 cm⁻¹, of the atoms around the reacting bonds alone. A slab's gap and edges are those of the whole thin slab at its k-points, surface states and underside included, so they aren't the material's own. Where a molecule has no bound empty level, its LUMO is a state of its box. The dipole is the whole cell's, and is positive where its positive end is on top.", "in_order": [{"state": "the surface before the step", "is": "a minimum", "lengths_Å": {"O139–Ti115": 2.07, "O139–Ti133": 1.98}, "stiff_vibrations_per_cm": [3753], "bonded_neighbours_Å": {"Ti115": "O121 1.88, O103 1.90, O129 1.92, O122 1.95, O139 2.07, O109 2.10", "Ti133": "O109 1.76, O123 1.93, O127 1.93, O128 1.95, O139 1.98", "O139": "H146 0.97, Ti133 1.98, Ti115 2.07"}, "bader_charges_e": {"Ti115": 2.36, "Ti133": 2.32, "O139": -1.23}, "gap_eV": {"r²SCAN+rVV10": 2.89, "HSE06-D3(BJ)": 4.02}, "band_edges_from_the_vacuum_eV": {"r²SCAN+rVV10": {"highest_filled": -7.94, "lowest_empty": -5.05}, "HSE06-D3(BJ)": {"highest_filled": -8.69, "lowest_empty": -4.66}}, "dipole_e_Å": -0.05}, {"state": "the arriving gas", "is": "a molecule of HF", "lengths_Å": {"F147–H148": 0.92}, "stiff_vibrations_per_cm": [4095], "bonded_neighbours_Å": {"F147": "H148 0.92", "H148": "F147 0.92"}, "bader_charges_e": {"F147": -0.72, "H148": 0.72}, "homo_lumo_gap_eV": {"r²SCAN+rVV10": 9.73, "HSE06-D3(BJ)": 10.74}}, {"state": "the adsorbed complex", "is": "a minimum off the path, the lowest that was found with the gas whole, which may lie at another site", "lengths_Å": {"F147–H148": 1.0, "F147–Ti135": 2.2, "H148–F145": 1.43}, "stiff_vibrations_per_cm": [2610, 3763], "bonded_neighbours_Å": {"Ti135": "O141 1.82, O111 1.84, O129 1.95, O131 1.96, O122 2.08, F147 2.20", "F145": "Ti138 1.94", "F147": "H148 1.00, Ti135 2.20", "H148": "F147 1.00"}, "bader_charges_e": {"Ti135": 2.34, "F145": -0.73, "F147": -0.77, "H148": 0.75, "sum over the atoms from the gas": -0.01}, "gap_eV": {"r²SCAN+rVV10": 2.88, "HSE06-D3(BJ)": 4.02}, "dipole_e_Å": -0.09, "other_bonds_since_the_reactants": "Ti135–F147 formed"}, {"state": "the path's start", "is": "a minimum", "energy_eV": -0.47, "lengths_Å": {"Ti133–F147": 2.26, "O139–H148": 1.81, "F147–H148": 0.95, "O139–Ti115": 2.07, "O139–Ti133": 2.09}}, {"state": "the saddle", "is": "a saddle", "energy_eV": -0.46, "lengths_Å": {"Ti133–F147": 2.14, "O139–H148": 1.43, "F147–H148": 1.01, "O139–Ti115": 2.08, "O139–Ti133": 2.22}, "angles_deg": {"H148–F147–Ti133": 80, "O139–Ti133–F147": 64, "F147–H148–O139": 143, "Ti115–O139–H148": 157, "Ti133–O139–H148": 71}, "imaginary_wavenumber_per_cm": 133, "stiff_vibrations_per_cm": [2446, 3653], "bonded_neighbours_Å": {"Ti115": "O103 1.89, O121 1.90, O122 1.92, O129 1.94, O109 2.05, O139 2.08", "Ti133": "O109 1.81, O123 1.87, O127 1.91, O128 1.98, O139 2.22, F147 2.14", "O139": "H146 0.97, Ti115 2.08, Ti133 2.22", "F147": "H148 1.01, Ti133 2.14", "H148": "F147 1.01"}, "bader_charges_e": {"Ti115": 2.36, "Ti133": 2.34, "O139": -1.26, "F147": -0.74, "H148": 0.72}, "gap_eV": {"r²SCAN+rVV10": 2.88, "HSE06-D3(BJ)": 4.02}, "dipole_e_Å": -0.15}, {"state": "the path's end", "is": "a minimum", "energy_eV": -1.01, "lengths_Å": {"Ti133–F147": 1.82, "O139–H148": 0.98, "F147–H148": 1.63, "O139–Ti115": 2.15, "O139–Ti133": 3.03}, "stiff_vibrations_per_cm": [1642, 3331, 3474], "bonded_neighbours_Å": {"Ti115": "O103 1.88, O121 1.89, O122 1.93, O129 1.94, O109 1.96, O139 2.15", "Ti133": "F147 1.82, O123 1.84, O109 1.85, O127 1.92, O128 1.98", "O139": "H148 0.98, H146 0.99, Ti115 2.15", "F147": "Ti133 1.82", "H148": "O139 0.98"}, "bader_charges_e": {"Ti115": 2.37, "Ti133": 2.34, "O139": -1.29, "F147": -0.67, "H148": 0.66}, "gap_eV": {"r²SCAN+rVV10": 2.88, "HSE06-D3(BJ)": 4.02}, "dipole_e_Å": -0.22}, {"state": "the surface after the step", "is": "a minimum", "lengths_Å": {"Ti133–F147": 1.96}, "bonded_neighbours_Å": {"Ti115": "O121 1.87, O103 1.88, O129 1.93, O122 1.94, O109 2.10, F147 2.05", "Ti133": "O109 1.77, O123 1.90, O127 1.90, O128 1.96, F147 1.96", "F147": "Ti133 1.96, Ti115 2.05"}, "bader_charges_e": {"Ti115": 2.37, "Ti133": 2.33, "F147": -0.72}, "gap_eV": {"r²SCAN+rVV10": 2.89, "HSE06-D3(BJ)": 4.02}, "band_edges_from_the_vacuum_eV": {"r²SCAN+rVV10": {"highest_filled": -8.19, "lowest_empty": -5.31}, "HSE06-D3(BJ)": {"highest_filled": -8.95, "lowest_empty": -4.93}}, "dipole_e_Å": -0.22, "other_bonds_since_the_reactants": "Ti115–F147 formed"}, {"state": "the leaving gas", "is": "a molecule of H₂O", "lengths_Å": {"O139–H148": 0.96}, "stiff_vibrations_per_cm": [1641, 3811, 3912], "bonded_neighbours_Å": {"O139": "H148 0.96, H146 0.96", "H148": "O139 0.96"}, "bader_charges_e": {"O139": -1.14, "H148": 0.57}, "homo_lumo_gap_eV": {"r²SCAN+rVV10": 7.22, "HSE06-D3(BJ)": 7.97}}]}, "structures": {"about": "Positions in Å of the reacting groups and the atoms that hold them, with the vacuum along +z. The minima and saddles are r²SCAN+rVV10's. The slab is periodic in its plane, so two bonded atoms may be printed a cell apart.", "the path's start": "O103 1.91 4.25 15.34; O109 1.91 2.03 16.49; Ti115 1.86 3.97 17.21; O121 0.00 4.25 17.33; O122 3.77 4.20 17.41; O123 1.88 -0.86 17.38; O127 -0.02 0.58 18.12; O128 3.78 0.58 18.10; O129 1.92 5.72 18.03; Ti133 1.85 0.95 17.92; O139 1.72 2.79 18.91; H146 0.87 3.06 19.31; F147 2.02 0.66 20.17; H148 2.10 1.60 20.22", "the saddle": "O103 1.92 4.25 15.34; O109 1.90 2.05 16.54; Ti115 1.87 3.98 17.21; O121 0.00 4.27 17.32; O122 3.77 4.20 17.41; O123 1.88 -0.86 17.37; O127 -0.02 0.58 18.13; O128 3.79 0.58 18.07; O129 1.92 5.74 18.03; Ti133 1.85 0.92 17.95; O139 1.67 2.88 18.97; H146 0.82 3.20 19.32; F147 2.06 0.88 20.08; H148 2.00 1.88 19.93", "the path's end": "O103 1.90 4.28 15.36; O109 1.88 2.15 16.74; Ti115 1.86 4.04 17.22; O121 -0.01 4.29 17.35; O122 3.78 4.25 17.38; O123 1.88 -0.91 17.36; O127 -0.05 0.56 18.06; O128 3.82 0.54 18.04; O129 1.91 5.83 17.98; Ti133 1.86 0.81 18.01; O139 1.84 3.55 19.31; H146 1.17 4.12 19.75; F147 1.93 1.07 19.81; H148 1.90 2.69 19.79"}, "notes_on_the_results": {"doubts": ["In the adsorbed complex, from which the barrier counts, the gas is bonded to Ti135 and not to the reacting site. It binds there by 0.84 eV in r²SCAN+rVV10, so much of that value may be its release, and not the reaction's own barrier."]}, "run_times": ["search for the lowest product with the learned potential PET-MAD and D3(BJ), 2 runs (146 to 148 atoms): 575 to 795 s each on 16 vCPUs (AMD EPYC).", "r²SCAN+rVV10 relaxation, with the learned potential PET-MAD choosing the steps, 11 runs (144 to 148 atoms): 39 to 207 s each on 16 vCPUs (AMD EPYC, Intel Xeon, Intel Xeon 6975P-C).", "r²SCAN+rVV10 single point, with a search for lower electronic states, 14 runs (144 to 148 atoms): 124 to 166 s each on 16 vCPUs (AMD EPYC, Intel Xeon).", "r²SCAN+rVV10 relaxation of a molecule in the DFT code, with the learned potential PET-MAD choosing the steps, 2 runs (2 to 3 atoms): 11 to 26 s each on 8 vCPUs (AMD EPYC).", "r²SCAN+rVV10 single point of a molecule in the DFT code, with a search for lower electronic states, 2 runs (2 to 3 atoms): 17 to 25 s each on 8 vCPUs (AMD EPYC).", "relaxations with the learned potential PET-MAD and D3(BJ), 2 runs (145 to 146 atoms): 304 to 543 s each on 8 vCPUs (AMD EPYC).", "search for the step's paths with the learned potential PET-MAD and D3(BJ) (148 atoms): 4,825 s on 16 vCPUs (AMD EPYC).", "starts for a second search with the learned potential PET-MAD and D3(BJ) (148 atoms): 504 s on 8 vCPUs (AMD EPYC).", "searches for saddles and their ends with a learned potential, and not DFT (148 atoms): 55 s on one shared H100.", "single points on a second search's paths with the learned potential PET-MAD and D3(BJ) (148 atoms): 317 s on 4 vCPUs (AMD EPYC).", "r²SCAN+rVV10 search for saddles and their ends in the DFT code, with the learned potential PET-MAD choosing the steps (148 atoms): 1,489 s on 16 vCPUs (AMD EPYC).", "first guesses at the step's saddles with the learned potential PET-MAD and D3(BJ) (148 atoms): 371 s on 16 vCPUs (Intel Xeon).", "relaxations with a learned potential, and not DFT (145 atoms): 17 s on one shared H100.", "checks of the proposed structures with the learned potential PET-MAD and D3(BJ) (148 atoms): 89 s on 8 vCPUs (AMD EPYC).", "rev-vdW-DF2 single point, with a search for lower electronic states, 2 runs (145 to 146 atoms): 60 to 135 s each on 16 vCPUs (AMD EPYC, Intel Xeon).", "RPBE single point, with a search for lower electronic states, 2 runs (145 to 146 atoms): 64 to 217 s each on 16 vCPUs (AMD EPYC, Intel Xeon).", "HSE06-D3(BJ) single point, with a search for lower electronic states (145 atoms): 20 s on one H100.", "ωB97M-V single point, with a search for lower electronic states (145 atoms): 34 s on one H100.", "rev-vdW-DF2 single point of a molecule in the DFT code, with a search for lower electronic states, 2 runs (2 to 3 atoms): 9 to 19 s each on 8 vCPUs (AMD EPYC).", "RPBE single point of a molecule in the DFT code, with a search for lower electronic states, 2 runs (2 to 3 atoms): 6 to 11 s each on 8 vCPUs (AMD EPYC).", "HSE06-D3(BJ) single point of a molecule in the DFT code, with a search for lower electronic states, 2 runs (2 to 3 atoms): 12 to 19 s each on 8 vCPUs (AMD EPYC).", "ωB97M-V single point of a molecule in the DFT code, with a search for lower electronic states, 2 runs (2 to 3 atoms): 30 to 53 s each on 8 vCPUs (AMD EPYC).", "HSE06-D3(BJ) single point, with a search for lower electronic states (146 atoms): 17 s on one H200.", "ωB97M-V single point, with a search for lower electronic states (146 atoms): 37 s on one H200.", "rev-vdW-DF2 single points on 4 structures in the DFT code, with a search for lower electronic states (148 atoms): 201 s on 16 vCPUs (AMD EPYC).", "RPBE single points on 4 structures in the DFT code, with a search for lower electronic states (148 atoms): 194 s on 16 vCPUs (AMD EPYC).", "HSE06-D3(BJ) single points on 4 structures in the DFT code, with a search for lower electronic states (148 atoms): 78 s on one H100.", "ωB97M-V single points on 4 structures in the DFT code, with a search for lower electronic states (148 atoms): 145 s on one H200.", "r²SCAN+rVV10 force constants by finite differences in the DFT code, 5 runs (145 to 148 atoms): 758 to 1,027 s each on 16 vCPUs (AMD EPYC).", "r²SCAN+rVV10 force constants by finite differences in the DFT code, 2 runs (2 to 3 atoms): 25 to 57 s each on 8 vCPUs (AMD EPYC)."]}